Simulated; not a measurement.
{"formula": "GeO2", "space_group": "P4_12_12", "property": "infrared spectrum", "method": {"name": "r²SCAN, from the harmonic vibrations at Γ and the Born charges", "program": "dft", "known_error": "In our tests of r²SCAN on 200 measured infrared and Raman lines of 41 crystals, half of the frequencies were within 1.6% and nine in ten within 7%, soft ones worst, but no intensity was compared with a measurement."}, "notes": ["By symmetry, the optical modes are 4A1 + 5B1 + 4B2, seen in Raman spectra alone; 4A2, seen in infrared spectra alone; and 8E, seen in both Raman and infrared spectra.", "Only a few kinds of bond are examined in naming a mode's motion, so it may also stretch others.", "The lines are at their harmonic, transverse frequencies. Stability away from Γ wasn't calculated. Intensities are areas, averaged over directions and for a mole of the formula as it's written. A relative one has the largest as 100, and is null where symmetry forbids the line. Brackets give the direction of the field that is absorbed. Only the main shares of the kinetic energy are given.", "The remaining notes are on the crystal's structure and ground state.", "The gap in r²SCAN is typically 20 to 30% too narrow, by our tests."], "values": {"infrared_active_lines": 12, "strongest_line_cm-1": 846, "its_intensity_km_per_mol": 812, "total_intensity_km_per_mol": 1762, "highest_polar_longitudinal_frequency_cm-1": 963, "lines": [{"frequency_cm-1": 72, "symmetry": "B1", "relative_intensity": null, "raman_active": true, "kinetic_energy": "O 59%, Ge 41%"}, {"frequency_cm-1": 106, "symmetry": "B1", "relative_intensity": null, "raman_active": true, "kinetic_energy": "O 66%, Ge 34%"}, {"frequency_cm-1": 143, "symmetry": "A1", "relative_intensity": null, "raman_active": true, "kinetic_energy": "Ge 85%, O 15%"}, {"frequency_cm-1": 144, "symmetry": "E (⊥ c)", "relative_intensity": 1, "raman_active": true, "kinetic_energy": "O 54%, Ge 46%"}, {"frequency_cm-1": 199, "symmetry": "A2 (∥ c)", "relative_intensity": 2, "raman_active": false, "kinetic_energy": "O 63%, Ge 37%"}, {"frequency_cm-1": 203, "symmetry": "E (⊥ c)", "relative_intensity": 0, "raman_active": true, "kinetic_energy": "O 99%"}, {"frequency_cm-1": 209, "symmetry": "B2", "relative_intensity": null, "raman_active": true, "kinetic_energy": "O 75%, Ge 25%"}, {"frequency_cm-1": 249, "symmetry": "B1", "relative_intensity": null, "raman_active": true, "kinetic_energy": "Ge 67%, O 33%"}, {"frequency_cm-1": 255, "symmetry": "A1", "relative_intensity": null, "raman_active": true, "kinetic_energy": "O 98%"}, {"frequency_cm-1": 268, "symmetry": "E (⊥ c)", "relative_intensity": 19, "raman_active": true, "kinetic_energy": "O 66%, Ge 34%"}, {"frequency_cm-1": 313, "symmetry": "E (⊥ c)", "relative_intensity": 6, "raman_active": true, "kinetic_energy": "Ge 73%, O 27%"}, {"frequency_cm-1": 322, "symmetry": "B2", "relative_intensity": null, "raman_active": true, "kinetic_energy": "O 55%, Ge 45%"}, {"frequency_cm-1": 329, "symmetry": "A2 (∥ c)", "relative_intensity": 1, "raman_active": false, "kinetic_energy": "O 54%, Ge 46%"}, {"frequency_cm-1": 435, "symmetry": "A1", "relative_intensity": null, "raman_active": true, "kinetic_energy": "O 97%"}, {"frequency_cm-1": 476, "symmetry": "E (⊥ c)", "relative_intensity": 19, "raman_active": true, "kinetic_energy": "O 73%, Ge 27%"}, {"frequency_cm-1": 545, "symmetry": "B1", "relative_intensity": null, "raman_active": true, "kinetic_energy": "O 52%, Ge 48%"}, {"frequency_cm-1": 556, "symmetry": "B2", "relative_intensity": null, "raman_active": true, "kinetic_energy": "O 70%, Ge 30%"}, {"frequency_cm-1": 562, "symmetry": "A2 (∥ c)", "relative_intensity": 23, "raman_active": false, "kinetic_energy": "O 64%, Ge 36%"}, {"frequency_cm-1": 587, "symmetry": "E (⊥ c)", "relative_intensity": 0, "raman_active": true, "kinetic_energy": "O 69%, Ge 31%"}, {"frequency_cm-1": 842, "symmetry": "A1", "relative_intensity": null, "raman_active": true, "kinetic_energy": "O 90%", "motion": "stretches Ge–O"}, {"frequency_cm-1": 846, "symmetry": "E (⊥ c)", "relative_intensity": 100, "raman_active": true, "kinetic_energy": "O 90%", "motion": "stretches Ge–O"}, {"frequency_cm-1": 850, "symmetry": "B1", "relative_intensity": null, "raman_active": true, "kinetic_energy": "O 90%", "motion": "stretches Ge–O"}, {"frequency_cm-1": 862, "symmetry": "A2 (∥ c)", "relative_intensity": 42, "raman_active": false, "kinetic_energy": "O 88%", "motion": "stretches Ge–O"}, {"frequency_cm-1": 941, "symmetry": "B2", "relative_intensity": null, "raman_active": true, "kinetic_energy": "O 100%", "motion": "stretches Ge–O"}, {"frequency_cm-1": 947, "symmetry": "E (⊥ c)", "relative_intensity": 2, "raman_active": true, "kinetic_energy": "O 91%", "motion": "stretches Ge–O"}]}, "structure": {"cell": {"a": 4.98, "c": 7.11}, "sites": [["Ge", "4a", 0.1742, 0.1742, 0], ["O", "8b", 0.1671, 0.7742, 0.4573]], "relaxed_in": "r²SCAN", "starting_structure": "a calculated one from the Materials Project"}, "ground_state": {"method": "r²SCAN", "program": "dft", "energy_above_hull_meV_per_atom": 72, "magnetic_order": "none"}, "notes_on_the_results": {"notes": ["The Born charges, as means over directions and each element's atoms, are 3.37 for Ge and −1.69 for O. A line's dipole needn't follow from the mean Born charges, since their principal values run from −2.85 to −1.02 for O.", "The remaining notes are on the crystal's structure and ground state.", "The crystal lies 72 meV per atom above another structure of this formula, one from the Materials Project in space group P4_2/mnm."]}, "run_times": {"this_property": ["r²SCAN DFPT Γ-point phonons, permittivity and Born charges with their ground state (12 atoms, 64 k-points, further k-points of its own for the field's response): 24 s on 16 vCPUs (AMD EPYC)."]}}